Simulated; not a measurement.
{"formula": "Li4AlSbO6", "space_group": "C2", "property": "spin–orbit splittings at the band edges", "method": {"name": "r²SCAN with spin–orbit coupling", "program": "dft", "known_error": "In our tests on 11 semiconductors with no atom heavier than tellurium, r²SCAN's split-off energies were typically 5% under the measured ones (in Carrier and Wei, arXiv:cond-mat/0403409), while its gaps are usually too narrow, and its spin splittings have had only one test against measurement (Sakano et al., arXiv:1205.3005)."}, "notes": ["The bands, and so the gap, were made self-consistent with spin–orbit coupling, with no atom moved.", "Coordinates of k are in the reciprocal axes of the conventional cell.", "The remaining notes are on the crystal's structure and ground state.", "The gap in r²SCAN is typically 20 to 30% too narrow, by our tests."], "values": {"r²SCAN_gap_without_the_coupling_eV": 4.93, "r²SCAN_gap_with_the_coupling_eV": 4.93, "valence_top_at": "zone-boundary point k = (0, 1, 0)", "conduction_bottom_at": "Γ", "valence_spin_splitting_meV": 0, "valence_spin_splitting_coefficient_α_eV_Å": "under 0.05", "conduction_spin_splitting_meV": 0, "conduction_spin_splitting_coefficient_α_eV_Å": "under 0.05"}, "structure": {"cell": {"a": 5.055, "b": 8.755, "c": 5.095, "beta": 109.28}, "sites": [["Li", "2a", 0, 0, 0], ["Li", "2a", 0, 0.3186, 0], ["Li", "2a", 0, 0.6762, 0], ["Li", "2b", 0, 0.1615, 0.5], ["Al", "2b", 0, 0.8297, 0.5], ["Sb", "2b", 0, 0.4953, 0.5], ["O", "4c", 0.2173, 0.6664, 0.728], ["O", "4c", 0.2393, 0.8387, 0.2745], ["O", "4c", 0.2477, 0.9808, 0.7248]], "relaxed_in": "r²SCAN", "starting_structure": "a calculated one from the Open Quantum Materials Database"}, "ground_state": {"method": "r²SCAN", "program": "dft", "energy_above_hull_meV_per_atom": 0, "magnetic_order": "none"}, "notes_on_the_results": {"notes": ["Without the coupling, neither edge is a threefold level that lies clear of the other bands, so no split-off energy is given.", "Spins at the valence edge: the band's two branches lie within 1 meV of each other. Near the zone-boundary point k = (0, 1, 0) they have no splitting that is linear in k, or one with a coefficient under 0.05 eV Å. The fit gives about 0.008, which is too small to be resolved here.", "Spins at the conduction edge: the band's two branches lie within 1 meV of each other. Near Γ they have no splitting that is linear in k, or one with a coefficient under 0.05 eV Å."]}, "run_times": {"this_property": ["r²SCAN+SOC single point with band energies (12 atoms, 84 k-points, with a search for the band edges over many further k-points): 12 s on 16 vCPUs (AMD EPYC)."]}}